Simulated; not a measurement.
{"series": "Responses to fields and strains: HfO2 with 2 Si on cation sites and n uncompensated anion vacancies, in a cell of 32 formula units, stress-free", "what_changes": "the number n", "about": "These values are gathered from the members' own records, and the series may have further members that aren't given here. A pair of members is compared in the methods that have both. The methods disagree on it if two put it in opposite orders, each by more than any stated margin, and it's otherwise too close to tell if one is within that margin. Signs are counted likewise. A percentage is null where the mean size is within the margin. Agreement between methods doesn't show that they're right.", "quantities": [{"quantity": "the polar phase's mean static permittivity", "methods_and_checks": ["DFT, for one domain at 0 K, from structures that the learned potential PET-MAD proposed. Each functional has its own relaxations. Against measurements, the static permittivity of stress-free cells in r²SCAN+rVV10 had errors of −31 to +145% (8 values) in HfO2 and its alloys and −11 to +27% (6 values) in ZrO2 and its alloys."], "members": [{"member": "n = 0 (Hf30Si2O64)", "r²SCAN+rVV10": 23.5, "r²SCAN": 24.5, "PBEsol": 25.0, "LDA": 23.8, "HSE06": 24.1}, {"member": "n = 1 (Hf30Si2O63)", "r²SCAN+rVV10": 22.5, "r²SCAN": 23.2, "PBEsol": 24.0, "LDA": 22.7, "HSE06": 22.5}, {"member": "n = 2 (Hf30Si2O62)", "r²SCAN+rVV10": 21.9, "r²SCAN": 22.4, "PBEsol": 23.0, "LDA": 22.0, "HSE06": 21.6}], "agreement": {"margin": 0.2, "all methods": {"on_each_member's_sign": {"agree": 3, "disagree": 0}, "on_each_pair's_order": {"agree": 3, "disagree": 0}}, "r²SCAN against r²SCAN+rVV10": {"on_each_member's_sign": {"agree": 3, "disagree": 0}, "on_each_pair's_order": {"agree": 3, "disagree": 0}, "mean_difference": 0.733, "mean_absolute_difference_as_percent_of_the_mean_size": 3.2, "mean_absolute_difference_in_changes_between_members_as_percent_of_their_mean_size": 31.2}, "PBEsol against r²SCAN+rVV10": {"on_each_member's_sign": {"agree": 3, "disagree": 0}, "on_each_pair's_order": {"agree": 3, "disagree": 0}, "mean_difference": 1.37, "mean_absolute_difference_as_percent_of_the_mean_size": 6.0, "mean_absolute_difference_in_changes_between_members_as_percent_of_their_mean_size": 25.0}, "LDA against r²SCAN+rVV10": {"on_each_member's_sign": {"agree": 3, "disagree": 0}, "on_each_pair's_order": {"agree": 3, "disagree": 0}, "mean_difference": 0.2, "mean_absolute_difference_as_percent_of_the_mean_size": 0.9, "mean_absolute_difference_in_changes_between_members_as_percent_of_their_mean_size": 12.5}, "HSE06 against r²SCAN+rVV10": {"on_each_member's_sign": {"agree": 3, "disagree": 0}, "on_each_pair's_order": {"agree": 3, "disagree": 0}, "mean_difference": 0.1, "mean_absolute_difference_as_percent_of_the_mean_size": 1.3, "mean_absolute_difference_in_changes_between_members_as_percent_of_their_mean_size": 56.2}}}, {"quantity": "the polar phase's e33, in C/m²", "methods_and_checks": ["DFT, for one domain at 0 K, from structures that the learned potential PET-MAD proposed. Each functional has its own relaxations. Signs are for an axis along the polarisation, as counted from the fluorite structure. This quantity wasn't checked against measurements in HfO2 or ZrO2."], "members": [{"member": "n = 0 (Hf30Si2O64)", "r²SCAN+rVV10": -1.93, "r²SCAN": -2.08, "PBEsol": -1.84, "LDA": -1.78, "HSE06": -2.4}, {"member": "n = 1 (Hf30Si2O63)", "r²SCAN+rVV10": -1.73, "r²SCAN": -1.75, "PBEsol": -1.65, "LDA": -1.71, "HSE06": -1.85}, {"member": "n = 2 (Hf30Si2O62)", "r²SCAN+rVV10": -1.61, "r²SCAN": -1.53, "PBEsol": -1.57, "LDA": -1.7, "HSE06": -1.57}], "agreement": {"margin": 0.015, "all methods": {"on_each_member's_sign": {"agree": 3, "disagree": 0}, "on_each_pair's_order": {"agree": 2, "disagree": 0, "too_close_to_tell": 1}}, "r²SCAN against r²SCAN+rVV10": {"on_each_member's_sign": {"agree": 3, "disagree": 0}, "on_each_pair's_order": {"agree": 3, "disagree": 0}, "mean_difference": -0.03, "mean_absolute_difference_as_percent_of_the_mean_size": 4.7, "mean_absolute_difference_in_changes_between_members_as_percent_of_their_mean_size": 71.9}, "PBEsol against r²SCAN+rVV10": {"on_each_member's_sign": {"agree": 3, "disagree": 0}, "on_each_pair's_order": {"agree": 3, "disagree": 0}, "mean_difference": 0.07, "mean_absolute_difference_as_percent_of_the_mean_size": 4.0, "mean_absolute_difference_in_changes_between_members_as_percent_of_their_mean_size": 15.6}, "LDA against r²SCAN+rVV10": {"on_each_member's_sign": {"agree": 3, "disagree": 0}, "on_each_pair's_order": {"agree": 2, "disagree": 0, "too_close_to_tell": 1}, "mean_difference": 0.0267, "mean_absolute_difference_as_percent_of_the_mean_size": 4.9, "mean_absolute_difference_in_changes_between_members_as_percent_of_their_mean_size": 75.0}, "HSE06 against r²SCAN+rVV10": {"on_each_member's_sign": {"agree": 3, "disagree": 0}, "on_each_pair's_order": {"agree": 3, "disagree": 0}, "mean_difference": -0.183, "mean_absolute_difference_as_percent_of_the_mean_size": 12.0, "mean_absolute_difference_in_changes_between_members_as_percent_of_their_mean_size": 159.4}}}, {"quantity": "the polar phase's d33 with its plane clamped, in pm/V", "methods_and_checks": ["DFT, for one domain at 0 K, from structures that the learned potential PET-MAD proposed. Each functional has its own relaxations. Signs are for an axis along the polarisation, as counted from the fluorite structure. This quantity wasn't checked against measurements in HfO2 or ZrO2."], "members": [{"member": "n = 0 (Hf30Si2O64)", "note": "Its own record lists a doubt. The polar phase's softest strain has a modulus of 50 GPa in r²SCAN+rVV10, 33 GPa in r²SCAN, 47 GPa in PBEsol, 63 GPa in LDA and 19 GPa in HSE06, so the constants d that involve it are uncertain.", "r²SCAN+rVV10": -4.95, "r²SCAN": -5.57, "PBEsol": -4.92, "LDA": -4.46, "HSE06": -6.91}, {"member": "n = 1 (Hf30Si2O63)", "r²SCAN+rVV10": -4.47, "r²SCAN": -4.63, "PBEsol": -4.45, "LDA": -4.39, "HSE06": -4.99}, {"member": "n = 2 (Hf30Si2O62)", "r²SCAN+rVV10": -4.23, "r²SCAN": -4.02, "PBEsol": -4.33, "LDA": -4.53, "HSE06": -4.1}], "agreement": {"margin": 0.05, "all methods": {"on_each_member's_sign": {"agree": 3, "disagree": 0}, "on_each_pair's_order": {"agree": 1, "disagree": 2}}, "r²SCAN against r²SCAN+rVV10": {"on_each_member's_sign": {"agree": 3, "disagree": 0}, "on_each_pair's_order": {"agree": 3, "disagree": 0}, "mean_difference": -0.19, "mean_absolute_difference_as_percent_of_the_mean_size": 7.3, "mean_absolute_difference_in_changes_between_members_as_percent_of_their_mean_size": 115.3}, "PBEsol against r²SCAN+rVV10": {"on_each_member's_sign": {"agree": 3, "disagree": 0}, "on_each_pair's_order": {"agree": 3, "disagree": 0}, "mean_difference": -0.0167, "mean_absolute_difference_as_percent_of_the_mean_size": 1.1, "mean_absolute_difference_in_changes_between_members_as_percent_of_their_mean_size": 18.1}, "LDA against r²SCAN+rVV10": {"on_each_member's_sign": {"agree": 3, "disagree": 0}, "on_each_pair's_order": {"agree": 1, "disagree": 2}, "mean_difference": 0.09, "mean_absolute_difference_as_percent_of_the_mean_size": 6.4, "mean_absolute_difference_in_changes_between_members_as_percent_of_their_mean_size": 109.7}, "HSE06 against r²SCAN+rVV10": {"on_each_member's_sign": {"agree": 3, "disagree": 0}, "on_each_pair's_order": {"agree": 3, "disagree": 0}, "mean_difference": -0.783, "mean_absolute_difference_as_percent_of_the_mean_size": 19.1, "mean_absolute_difference_in_changes_between_members_as_percent_of_their_mean_size": 290.3}}}, {"quantity": "the tetragonal phase's mean static permittivity", "methods_and_checks": ["DFT, for one domain at 0 K, from structures that the learned potential PET-MAD proposed. Each functional has its own relaxations. Against measurements, the static permittivity of stress-free cells in r²SCAN+rVV10 had errors of −31 to +145% (8 values) in HfO2 and its alloys and −11 to +27% (6 values) in ZrO2 and its alloys."], "members": [{"member": "n = 0 (Hf30Si2O64)", "note": "In every method the tetragonal cell has distorted with the cell's own period, and only 53 to 63% of the Hf and Zr that could have eight bonds keep them. That can halve its permittivity. In r²SCAN+rVV10 the tetragonal cell would deform if it were wholly free, so its permittivity is only that of a held cell. The other methods weren't tested for that.", "PBEsol": 45.2, "LDA": 43.4, "HSE06": 79.7}, {"member": "n = 1 (Hf30Si2O63)", "note": "In every method the tetragonal cell has distorted with the cell's own period, and only 50 to 61% of the Hf and Zr that could have eight bonds keep them. That can halve its permittivity.", "r²SCAN+rVV10": 40.3, "r²SCAN": 57.3, "PBEsol": 43.1, "LDA": 40.9, "HSE06": 46.3}, {"member": "n = 2 (Hf30Si2O62)", "note": "In every method the tetragonal cell has distorted with the cell's own period, and only 67 to 71% of the Hf and Zr that could have eight bonds keep them. That can halve its permittivity. In r²SCAN+rVV10 the tetragonal cell would deform if it were wholly free, so its permittivity is only that of a held cell. The other methods weren't tested for that.", "PBEsol": 105.8, "LDA": 41.9, "HSE06": 71.6}]}, {"quantity": "the monoclinic phase's mean static permittivity", "methods_and_checks": ["DFT, for one domain at 0 K, from structures that the learned potential PET-MAD proposed. Each functional has its own relaxations. Against measurements, the static permittivity of stress-free cells in r²SCAN+rVV10 had errors of −31 to +145% (8 values) in HfO2 and its alloys and −11 to +27% (6 values) in ZrO2 and its alloys."], "members": [{"member": "n = 0 (Hf30Si2O64)", "r²SCAN+rVV10": 17.0, "r²SCAN": 17.3, "PBEsol": 18.0, "LDA": 17.3, "HSE06": 16.7}, {"member": "n = 1 (Hf30Si2O63)", "r²SCAN+rVV10": 17.4, "r²SCAN": 17.7, "PBEsol": 18.6, "LDA": 17.7, "HSE06": 17.2}, {"member": "n = 2 (Hf30Si2O62)", "r²SCAN+rVV10": 17.3, "r²SCAN": 17.4, "PBEsol": 18.0, "LDA": 17.2, "HSE06": 16.7}], "agreement": {"margin": 0.2, "all methods": {"on_each_member's_sign": {"agree": 3, "disagree": 0}, "on_each_pair's_order": {"agree": 1, "disagree": 0, "too_close_to_tell": 2}}, "r²SCAN against r²SCAN+rVV10": {"on_each_member's_sign": {"agree": 3, "disagree": 0}, "on_each_pair's_order": {"agree": 1, "disagree": 0, "too_close_to_tell": 2}, "mean_difference": 0.233, "mean_absolute_difference_as_percent_of_the_mean_size": 1.4, "mean_absolute_difference_in_changes_between_members_as_percent_of_their_mean_size": 50.0}, "PBEsol against r²SCAN+rVV10": {"on_each_member's_sign": {"agree": 3, "disagree": 0}, "on_each_pair's_order": {"agree": 1, "disagree": 0, "too_close_to_tell": 2}, "mean_difference": 0.967, "mean_absolute_difference_as_percent_of_the_mean_size": 5.6, "mean_absolute_difference_in_changes_between_members_as_percent_of_their_mean_size": 125.0}, "LDA against r²SCAN+rVV10": {"on_each_member's_sign": {"agree": 3, "disagree": 0}, "on_each_pair's_order": {"agree": 1, "disagree": 0, "too_close_to_tell": 2}, "mean_difference": 0.167, "mean_absolute_difference_as_percent_of_the_mean_size": 1.4, "mean_absolute_difference_in_changes_between_members_as_percent_of_their_mean_size": 100.0}, "HSE06 against r²SCAN+rVV10": {"on_each_member's_sign": {"agree": 3, "disagree": 0}, "on_each_pair's_order": {"agree": 1, "disagree": 0, "too_close_to_tell": 2}, "mean_difference": -0.367, "mean_absolute_difference_as_percent_of_the_mean_size": 2.1, "mean_absolute_difference_in_changes_between_members_as_percent_of_their_mean_size": 100.0}}}]}